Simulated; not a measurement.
{"formula": "Sr2Au3ZnIn4", "space_group": "P-4m2", "property": "orbital make-up of the electronic states", "method": {"name": "r²SCAN, with Löwdin's projections of the states", "program": "our DFT code", "known_error": "In our tests on 61 crystals, our DFT code and VASP agreed within 0.05 eV on a centre and 1 point on a share nine times in ten, but another choice of orbitals often changes a share by 10 to 60% of itself, and typically moves a centre by 0.1 eV, or by 0.3 for an early metal's d and 0.7 for a metal's p."}, "notes": ["Our DFT code projects the states on free atoms' orbitals, made orthogonal by Löwdin's method, and our own script averages over energy, so counts and shares are approximate.", "A shell's centre is the mean energy of the middle 80% of its filled states, over all its element's atoms, and its marks are the means around their 10% and 90% points. Its count includes its share of the bonds, so a formally empty shell has one too.", "In our tests against measurement (in arXiv:1505.05245 and arXiv:2007.11150), r²SCAN put the d states of Zn and Cd 1.6 to 3.2 eV too high.", "Energies are from the Fermi level, and states are counted down to −12 eV, or −17 for Zn 3d, In 5s and In 5p. A shell may have gaps between its marks, so its centre is a mean and needn't be a level. Weight in a distant band can pull a mark far out, and the centre too.", "Densities of states are of both spins, and are converged to about 5%, except beside narrow peaks and in dips. Those at the Fermi level are averaged over about 0.1 eV, so beside a steep edge they take in its tail.", "The rest of the states lies in shells that aren't named, such as most elements' outer s, or in no orbital, as between the atoms. Most metals' empty p shells aren't projected on, so their neighbours' counts and shares take in part of that weight.", "The empty d shell of Sr is projected on for the shares, and not for the counts.", "The d shell of Sr is wide enough to take in part of the neighbours' states, so its weight at the Fermi level can be too high.", "These states are calculated without spin–orbit coupling, which would split Au 5d and In 5p."], "values": {"filled_shells": {"Au 5d": {"electrons_per_atom": 9.7, "centre_eV": -4.84, "lower_mark_eV": -5.6, "upper_mark_eV": -3.9}, "Zn 3d": {"electrons_per_atom": 10.0, "centre_eV": -7.46, "lower_mark_eV": -7.7, "upper_mark_eV": -7.1}, "In 5s": {"electrons_per_atom": 1.4, "centre_eV": -5.57, "lower_mark_eV": -8.3, "upper_mark_eV": -1.5}, "In 5p": {"electrons_per_atom": 2.6, "centre_eV": -2.63, "lower_mark_eV": -6.4, "upper_mark_eV": -0.3}}, "states_at_the_fermi_level_per_eV_per_atom": 0.44, "mean_states_per_eV_per_atom_in_ranges_from_the_fermi_level": {"−1.5 to 0 eV": 0.43, "−0.3 to 0 eV": 0.47, "0 to 0.3 eV": 0.41, "0 to 1.5 eV": 0.35}, "shares_at_the_fermi_level_percent": {"In 5p": 54, "Sr 4d": 23, "Au 5d": 6, "In 5s": 5, "the rest": 11}, "states_at_the_fermi_level_per_eV_per_atom_of_its_element": {"Sr 4d": 0.51, "Au 5d": 0.092, "Zn 3d": 0.011, "In 5s": 0.055, "In 5p": 0.59}}, "structure": {"cell": {"a": 4.618, "c": 11.572}, "sites": [["Sr", "2g", 0, 0.5, 0.2446], ["Au", "1a", 0, 0, 0], ["Au", "2g", 0, 0.5, 0.6382], ["Zn", "1b", 0.5, 0.5, 0], ["In", "1c", 0.5, 0.5, 0.5], ["In", "1d", 0, 0, 0.5], ["In", "2g", 0, 0.5, 0.8724]], "relaxed_in": "r²SCAN", "starting_structure": "a calculated one from the Alexandria database"}, "ground_state": {"method": "r²SCAN", "program": "our DFT code", "energy_above_hull_meV_per_atom": 33, "magnetic_order": "none"}, "notes_on_the_results": {"notes": ["Within 1.5 eV of the Fermi level the density of states, per eV and atom and averaged over about 0.1 eV, is highest (0.53) at −0.40 eV. Within 1.5 eV of the Fermi level it is lowest (0.30) at +1.15 eV."]}, "run_times": {"this_property": ["Our DFT code, r²SCAN single point with density of states, 2 runs (10 atoms, 192 k-points, 1,176-point k-mesh for the density of states): 31 to 42 s each on 16 vCPUs (AMD EPYC).", "Of these, the runs added for the analysis of the shells (methods run: r²SCAN) used 8.3 vCPU-minutes.", "Of these, the runs added for the analysis of the Fermi level (methods run: r²SCAN) used 11 vCPU-minutes.", "A calculation may also rest on runs that weren't added for it."]}}